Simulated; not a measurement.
{"material": "amorphous Ga₀.₈Ba₀.₂O₁.₄ on 4H-SiC", "family": "amorphous insulators on GaN and silicon carbide", "design": {"channel": "4H-SiC", "host": "Ga", "guest": "Ba", "share": 0.2, "nitrogen": 0}, "what": "band alignment of amorphous Ga₀.₈Ba₀.₂O₁.₄ on 4H-SiC(0001)", "method": "The line-up is the mean of 10 stacks in r²SCAN, and the insulator's edges are the median of 6 vibrating cells in dielectric-dependent PBE0. All were quenched with the learned potential PET-MAD. The channel's edges are HSE06's, with spin–orbit coupling. The code is our DFT code, but for the channel's lattice and spin–orbit shift and the permittivity, which are VASP's. The interfaces are abrupt, with no interlayer. A stack has a gap if r²SCAN gives it over 0.3 eV at its one k-point. The others are averaged in, and the barriers are unsound if they are the majority. The optical permittivity is from r²SCAN in VASP.", "check_against_measurements": {"summary": "Barriers for holes were compared with 18 photoemission values from three groups, mostly of simple oxides on GaN. A change of insulator within one group's values was 0.63 eV off, against 1.03 eV for predicting no change, but among the metal oxides alone it was hardly better than predicting no change. Barriers for electrons failed the same check (1.6 eV off, no better than no change), and oxynitrides, the interface's own dipole and the other properties are unchecked.", "properties": {"barrier for holes": {"bar": "missed, with an error in a change of 0.63 eV, where 0.5 was allowed and predicting no change gives 1.03", "least_change_taken_as_resolved": "0.65 eV"}}, "failed": {"barrier for electrons": "an error in a change of 1.63 eV, against a bar of 0.50 and 1.60 for predicting no change"}}, "known_limit": "Against 12 measured cases on GaN and SiC, ten of this method's conduction edges were within about 0.8 eV, as often high as low. MgO's was about 3 eV too low, and that of an oxide of Al and Ti 1.5 eV too high. So a change in the barrier for electrons between insulators was no better than predicting none.", "caveats": ["By our own rule, a cell is partly crystallised if its cations' strongest Bragg peak is over half a perfect crystal's. Glassy ones have 0.15 to 0.4 of it, and some lie between.", "The hybrid's gaps of these glasses can miss those of real films by about 2 eV either way. Silica's is 9.9 eV against a measured 8.9 (Afanas'ev and Stesmans, 2000), and MgO's barriers on GaN are 2.3 eV for holes and 0.1 for electrons, against a measured 1.2 and 2.8 (Supardan and colleagues, 2019)."], "percent_of_stacks_with_a_gap": 100.0, "channel_gap_ev": 3.137, "values": {"electron_barrier_ev": -0.625, "hole_barrier_ev": 2.77, "insulator_gap_ev": 5.282, "density_g_cm3": 4.841, "optical_permittivity": 3.174}, "standard_errors_of_sampling": {"electron_barrier_ev": 0.109, "hole_barrier_ev": 0.148, "insulator_gap_ev": 0.112, "density_g_cm3": 0.031, "optical_permittivity": 0.02}, "partly_crystallised_but_counted_with_the_rest": {"stacks": "0 of 10", "cells_of_the_glass": "0 of 6"}, "definitions": "The barrier for holes is the channel's valence edge less the insulator's, and that for electrons is the insulator's conduction edge less the channel's. By our own rule, the glass's valence edge passes over one filled level for every 20 anions, which in oxides usually puts it 0.2 to 0.7 eV under the highest, and with nitrogen can put it further. Its conduction edge passes over up to as many empty levels that are spread over fewer than ten atoms.", "run_times": ["r²SCAN and HSE06 on the channel's crystal in our DFT code (8 atoms): 8 s on 16 vCPUs (Intel Xeon).", "melt, quench and vibrations of the glass with PET-MAD, 6 runs (120 atoms): 3,152 to 3,788 s each on 4 vCPUs (AMD EPYC).", "r²SCAN relaxation of the glass in our DFT code, 6 runs (120 atoms): 149 to 359 s each on 16 vCPUs (AMD EPYC, Intel Xeon).", "levels of the glass in our DFT code, once with HSE06 and twice with dielectric-dependent PBE0, 6 runs (120 atoms): 638 to 906 s each on 16 vCPUs (AMD EPYC, Intel Xeon).", "melt and quench of the insulator on the channel with PET-MAD, 10 runs (288 atoms): 1,156 to 4,419 s each on 16 vCPUs (AMD EPYC).", "r²SCAN relaxation of the stack in our DFT code, 10 runs (384 atoms): 206 to 822 s each on 16 vCPUs (Intel Xeon)."]}